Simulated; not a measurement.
{"formula": "MgCd3S4", "space_group": "P-43m", "property": "electric field gradients and quadrupole couplings", "method": {"name": "r²SCAN+rVV10", "program": "dft", "known_error": "In our tests on 74 crystals, 83 quadrupole couplings of various elements lay typically 10% from the measured ones, and within 25% four times in five, though small ones can be far off."}, "notes": ["The gradients are for atoms at rest. Vzz is the tensor's principal value of largest size. A coupling is the size of eQVzz/h, for the isotope's tabulated quadrupole moment Q (Stone, IAEA, INDC(NDS)-0833, 2021).", "The remaining notes are on the crystal's structure and ground state.", "The gap in r²SCAN+rVV10 is typically 20 to 30% too narrow, by our tests."], "values": {"sites": {"Mg": {"Vzz_1e21_V_per_m2": 0.0}, "Cd": {"Vzz_1e21_V_per_m2": 1.58, "asymmetry": 0.0}, "S": {"Vzz_1e21_V_per_m2": -2.78, "asymmetry": 0.0, "Vzz_axis": "along ⟨111⟩ (towards a neighbouring Mg)", "isotope": "33S", "quadrupole_coupling_size_MHz": 4.66, "highest_NQR_line_MHz": 2.33}}}, "structure": {"cell": {"a": 5.798}, "sites": [["Mg", "1a", 0, 0, 0], ["Cd", "3c", 0, 0.5, 0.5], ["S", "4e", 0.2435, 0.2435, 0.2435]], "relaxed_in": "r²SCAN+rVV10", "starting_structure": "a calculated one from the Alexandria database"}, "ground_state": {"method": "r²SCAN+rVV10", "program": "dft", "energy_above_hull_meV_per_atom": 17, "magnetic_order": "none"}, "notes_on_the_results": {"notes": ["By Löwdin's projections, S's p orbital along the axis of Vzz holds 1.80 electrons, and the two across it 1.75 each on average. These counts move charge from anions to cations, so they compare only between sites with like neighbours, and to about 0.03 electron. So small an imbalance says little about the gradient."]}, "run_times": {"this_property": ["r²SCAN+rVV10 single point with electric field gradients (8 atoms, 256 k-points): 5 s on 4 vCPUs (AMD EPYC).", "r²SCAN+rVV10 single point (8 atoms, 256 k-points): 6 s on 4 vCPUs (AMD EPYC).", "Together these used 44 vCPU-seconds."]}}